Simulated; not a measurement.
{"formula": "PaRh2Pt", "space_group": "P4/mmm", "property": "orbital make-up of the electronic states", "method": {"name": "r²SCAN, with Löwdin's projections of the states", "program": "our DFT code", "known_error": "In our tests on 61 crystals, our DFT code and VASP agreed within 0.05 eV on a centre and 1 point on a share nine times in ten, but another choice of orbitals often changes a share by 10 to 60% of itself, and typically moves a centre by 0.1 eV, or by 0.3 for an early metal's d and 0.7 for a metal's p."}, "notes": ["Our DFT code projects the states on free atoms' orbitals, made orthogonal by Löwdin's method, and our own script averages over energy, so counts and shares are approximate.", "A shell's centre is the mean energy of the middle 80% of its filled states, over all its element's atoms, and its marks are the means around their 10% and 90% points. Its count includes its share of the bonds, so a formally empty shell has one too.", "Energies are from the Fermi level, and states are counted down to −12 eV, or −17 for Pa 6d. A shell may have gaps between its marks, so its centre is a mean and needn't be a level. Weight in a distant band can pull a mark far out, and the centre too.", "In reality the 5f states of Pa are much changed by spin–orbit coupling and by correlation, which are left out, so their figures are only a rough guide.", "Densities of states are of both spins, and are converged to about 5%, except beside narrow peaks and in dips. Those at the Fermi level are averaged over about 0.1 eV, so beside a steep edge they take in its tail.", "The rest of the states lies in shells that aren't named, such as most elements' outer s, or in no orbital, as between the atoms. Most metals' empty p shells aren't projected on, so their neighbours' counts and shares take in part of that weight.", "The d shell of Pa is wide enough to take in part of the neighbours' states, so its weight in the filled states and at the Fermi level can be too high.", "These states are calculated without spin–orbit coupling, which would split Pt 5d.", "The remaining notes are on the crystal's structure and ground state.", "Few compounds of Pa have been made, so a missing competing phase is likelier than usual.", "DFT can miss strong correlation in the 5f bands of protactinium, so the real states at the Fermi level may be quite different."], "structure": {"cell": {"a": 4.126, "c": 3.94}, "sites": [["Pa", "1a", 0, 0, 0], ["Rh", "2e", 0, 0.5, 0.5], ["Pt", "1c", 0.5, 0.5, 0]], "relaxed_in": "r²SCAN", "starting_structure": "a calculated one from the Open Quantum Materials Database"}, "values": {"filled_shells": {"Pa 6d": {"electrons_per_atom": 3.2, "centre_eV": -3.64, "lower_mark_eV": -5.7, "upper_mark_eV": -1.0}, "Pa 5f": {"electrons_per_atom": 1.7, "centre_eV": -2.34, "lower_mark_eV": -4.5, "upper_mark_eV": -0.7}, "Rh 4d": {"electrons_per_atom": 8.2, "centre_eV": -2.65, "lower_mark_eV": -4.9, "upper_mark_eV": -0.9}, "Pt 5d": {"electrons_per_atom": 8.7, "centre_eV": -3.74, "lower_mark_eV": -5.3, "upper_mark_eV": -1.4}}, "states_at_the_fermi_level_per_eV_per_atom": 0.8, "mean_states_per_eV_per_atom_in_ranges_from_the_fermi_level": {"−1.5 to 0 eV": 0.87, "−0.3 to 0 eV": 0.89, "0 to 0.3 eV": 0.53, "0 to 1.5 eV": 0.98}, "shares_at_the_fermi_level_percent": {"Rh 4d": 62, "Pt 5d": 20, "Pa 5f": 7, "Pa 6d": 5, "the rest": 6}, "states_at_the_fermi_level_per_eV_per_atom_of_its_element": {"Pa 6d": 0.17, "Pa 5f": 0.23, "Rh 4d": 0.98, "Pt 5d": 0.64}}, "ground_state": {"method": "r²SCAN", "program": "our DFT code", "energy_above_hull_meV_per_atom": 0, "magnetic_order": "none"}, "notes_on_the_results": {"notes": ["Within 1.5 eV of the Fermi level the density of states, per eV and atom and averaged over about 0.1 eV, is highest (4.61) at the upper end of that range. Within 1.5 eV of the Fermi level it is lowest (0.12) at +0.60 eV."]}, "run_times": {"this_property": ["Our DFT code, r²SCAN single point with density of states (4 atoms, 9×9×9 k-mesh, 4,352-point k-mesh for the density of states): 39 s on 4 vCPUs (Intel Xeon)."]}}